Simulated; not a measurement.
{"step": "W(C2H5)Cl5* → W(C2H4)Cl5* + H*", "face": "W(110)", "about": "Part of a network of reactions for the thermal atomic layer deposition of W on itself. The slab was cut from the crystal at rev-vdW-DF2's lattice (a = 3.172 Å), and is 6.7 Å thick, with its lowest 50% of atoms held. In rev-vdW-DF2's tests of this slab with Cl, CO and an adatom, a finer k-mesh than the energies' moved an energy of adsorption by up to 0.04 eV (2.1%), a wider cell (where the site was the same) by 0.010 eV (0.5%), and more held layers by 0.02 eV (0.8%), where the percentages are of those energies' mean size.", "method": "Plane-wave PAW DFT in our DFT code. rev-vdW-DF2 made the structures and vibrations, from starts that learned potentials proposed, and r²SCAN+rVV10, optB88-vdW and RPBE are single points on those structures. optB88-vdW is close kin to rev-vdW-DF2, so their agreement shows little, and RPBE has no dispersion, so it binds large fragments too weakly. A star marks what is adsorbed. Each fragment is alone in its cell on a clean face, where a film that grows is crowded and rough. Energies are electronic, with no zero-point energy unless they say so. The slab is W64, with its lowest 32 atoms held, in a cell of 1.14 nm² by 27.5 Å, with a dipole correction. Its k-mesh is 3×3 for structures and 3×3 for energies, which are extrapolated from a Gaussian smearing of 0.2 eV. Each energy had a search for lower electronic states. rev-vdW-DF2's also tested for a magnet, and the other methods have spin only where it found one. Wavenumbers are with the slab held still, so by the reduced mass the stretch of a bond to one of its atoms is too low, by up to about half where that atom is much the lighter. Reactants and products are each at their lowest found, and apart, from runs that aren't among those timed here. Atoms count as bonded within 1.22 times the sum of their covalent radii plus 0.1 Å, and hollows of different stacking aren't told apart.", "search": "The learned potential PET-MAD began 36 scans and 80 guesses with the bonds half made, and refined the lowest. Another learned potential climbed from 32 copies of the lowest tops. DFT tried 4 of the lowest paths, and a lower one may exist. Moves between sites and conformers are taken to be faster than the step. One calculator jumped between all these structures, which is the likely cause of any warning on its trajectory's energy.", "known_errors": ["Against 15 barriers of small molecules on Ru, Rh, Ir and NiAl, derived from measurements (three are those of functionals that match molecular beams, one of them RPBE), the mean absolute error was 0.41 eV (46% of the mean size) in rev-vdW-DF2, 0.50 (55%) in r²SCAN+rVV10, 0.35 (39%) in optB88-vdW and 0.16 (18%) in RPBE. On average rev-vdW-DF2 put the 7 from the gas 0.56 eV (77%) too low, the 5 splittings on the surface 0.29 eV (31%) too low and the 3 recombinations 0.28 eV (22%) too high. In rev-vdW-DF2, 29 differences between them of over 0.2 eV (0.87 on average) were 58% off, and 86% had the right sign. So rev-vdW-DF2 missed our pass mark (0.2 eV and 25%, with differences under 50% off and 85% right in sign). RPBE met it. Trends between faces are barely tested. No measured case had a halogen, a precursor or a large ligand, or was on Mo or a silicide.", "In all 26 whole reactions that were checked against tabulated enthalpies (of metal halides, carbonyls and RuO₄), all four methods put the way from the gaseous precursor to the film too far uphill, by a mean 1.6 to 1.9 eV a molecule (47% to 57% of the mean size). Their spread doesn't show this error, and how it's shared among the steps is unknown.", "A random 162 steps were searched again on PET-MAD alone, about three times as hard and from another seed. In rev-vdW-DF2 its top was over 0.1 eV lower (about 14% of a typical barrier) in 24, and that much higher in 11. Only 10 of the lower ones were converged saddles that lead to the products, and those were at most 0.5 eV lower.", "As a test of the program alone, VASP made r²SCAN+rVV10 single points on the same structures for 1099 steps of smaller fragments without spin. Its barriers differed from our DFT code's by a mean 0.004 eV (0.6% of their mean size), and by at most 0.03."], "outcome": "In DFT a rough band between a minimum of the reactants and one of the products showed no saddle above both, so the top is the highest minimum on it.", "reaction_energy_eV": {"rev-vdW-DF2": -0.66, "r²SCAN+rVV10": -0.73, "optB88-vdW": -0.58, "RPBE": -0.58, "range": "0.15 eV, 24% of their mean size (0.15 eV without RPBE)", "signs": "agree"}, "in_rev-vdW-DF2": {"apart": {"W(C2H5)Cl5*": "Cl to 2 W (×2); Cl to 1 W", "W(C2H4)Cl5*": "Cl to 1 W; Cl to 3 W; Cl to 2 W", "H*": "H to 3 W"}, "along_the_path": {"before": {"eV_against_the_top_on_the_structures_mesh": 0.0, "parting_C5–H7_Å": 1.1, "bonded": "W to 1 W; Cl to 2 W; Cl to 1 W; Cl to 3 W"}, "top": {"eV_against_the_top_on_the_structures_mesh": 0.0, "parting_C5–H7_Å": 1.1, "bonded": "W to 1 W; Cl to 2 W; Cl to 1 W; Cl to 3 W"}, "after": {"eV_against_the_top_on_the_structures_mesh": -3.93, "parting_C5–H7_Å": 3.11, "bonded": "W to 4 W; C to 3 W; H to 1 W (×2); C to 2 W; H to 3 W; Cl to 3 W (×3)"}}, "at_the_top": {"bonds_to_the_slab_Å": {"W1–W(s)": [3.37], "Cl10–W(s)": [2.51, 2.62], "Cl12–W(s)": [2.46], "Cl13–W(s)": [2.48, 2.62, 2.68]}, "own_bonds_Å": {"W1–C2": 2.15, "C2–C5": 1.53, "W1–Cl9": 2.3, "W1–Cl10": 2.59, "W1–Cl11": 2.29, "W1–Cl12": 2.45, "W1–Cl13": 2.59}, "bader_charge_e": -1.33, "bader_charges_e": {"W1": 1.71, "C2": -0.33, "C5": 0.03, "Cl9": -0.47, "Cl10": -0.59, "Cl11": -0.46, "Cl12": -0.56, "Cl13": -0.62}, "work_function_eV": {"clean": 5.02, "with_it": 5.25}, "d_band_centre_of_the_bonded_atoms_when_clean_eV": 0.0, "moment_of_the_cell_μB": 1.1, "largest_move_of_a_slab_atom_Å": 0.1, "wavenumbers_cm-1": "45i 32 35 43 53 75 86 93 110 141 153 155 162 173 182 187 231 233 265 268 272 332 367 449 512 809 918 980 1082 1178 1262 1351 1429 1432 2559 2918 2923 2983 3015", "structure_Å": "W1 0.00 0.00 3.38; C2 -0.90 1.94 3.19; H3 -0.98 2.21 2.10; H4 -0.15 2.65 3.61; C5 -2.27 2.17 3.83; H6 -2.58 3.22 3.69; H7 -3.04 1.53 3.38; H8 -2.24 1.95 4.91; Cl9 1.58 0.52 4.97; Cl10 -2.11 -0.89 2.17; Cl11 -1.24 -0.93 5.07; Cl12 1.00 -2.07 2.55; Cl13 1.81 1.19 1.96; W(s) 0.16 0.34 0.03; W(s) -1.68 -2.32 0.02; W(s) -2.62 0.31 0.03; W(s) 1.08 -2.29 0.10; W(s) 1.97 2.94 0.02; W(s) 2.98 0.26 -0.01"}}, "notes": ["Past the top further bonds part, to give W(C2H4)Cl2* + 3 Cl* + H*, so the path doesn't end at the equation's products, and any backward rate follows only from detailed balance.", "In rev-vdW-DF2, r²SCAN+rVV10, optB88-vdW the top lies below the reactants or the products, so the barrier is at least the rise to the higher of those."], "run_times": ["a search for a fragment's poses with the learned potential PET-MAD (77 atoms): 685 s on 16 vCPUs (Intel Xeon).", "a search for a step's saddles with the learned potential PET-MAD (77 atoms): 2,934 s on 16 vCPUs (AMD EPYC).", "rev-vdW-DF2 search for a saddle and its ends in our DFT code, with the learned potential PET-MAD choosing the steps (77 atoms): 17,198 s on 16 vCPUs (Intel Xeon).", "rev-vdW-DF2 relaxation of a slab in our DFT code (64 atoms): 78 s on 16 vCPUs (Intel Xeon).", "rev-vdW-DF2 single point on a slab in our DFT code, with a search for lower electronic states, 3 runs (64 to 77 atoms): 57 to 583 s each on 16 vCPUs (AMD EPYC, Intel Xeon).", "r²SCAN+rVV10 single point on a slab in our DFT code, with a search for lower electronic states, 2 runs (64 to 77 atoms): 232 to 512 s each on 16 vCPUs (AMD EPYC, Intel Xeon).", "optB88-vdW single point on a slab in our DFT code, with a search for lower electronic states, 2 runs (64 to 77 atoms): 48 to 275 s each on 16 vCPUs (AMD EPYC).", "RPBE single point on a slab in our DFT code, with a search for lower electronic states, 2 runs (64 to 77 atoms): 58 to 508 s each on 16 vCPUs (Intel Xeon).", "searches for saddles and their ends with a learned potential, and not DFT (77 atoms): 38 s on one shared H100.", "rev-vdW-DF2 force constants of an adsorbate by finite differences in our DFT code, 3 runs (77 atoms): 1,902 to 2,445 s each on 16 vCPUs (AMD EPYC, Intel Xeon)."]}